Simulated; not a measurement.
{"title": "Selective deposition: a molecule's loss from a full layer of HexSH [hexanethiol] on bare Cu(111), by H₂ [hydrogen]", "notation": "A star marks what is bound to the surface. Where an atom or a bond is called the face's, it may be the layer's.", "scope": "Only a few sorts of loss were searched, and “the by-product” is whatever leaves the layer. The co-reactant has to react within the layer. Any that splits elsewhere on the metal and diffuses in is left out. No other isomer of what leaves was searched.", "series": [{"series": "Selective deposition: a molecule's loss from a layer of HexSH [hexanethiol] on each surface, by H₂ [hydrogen]", "what_changes": "the surface"}, {"series": "Selective deposition: a molecule's loss from a layer of each inhibitor on bare Cu(111), by H₂ [hydrogen]", "what_changes": "the inhibitor"}, {"series": "Selective deposition: a molecule's loss from a layer of HexSH [hexanethiol] on bare Cu(111), by each co-reactant", "what_changes": "the co-reactant"}], "method": {"slab": "The slab was cut from the bulk crystal, with 4 atomic layers. The lowest 2 are held at the bulk's places. Its pattern was then repeated in a wider cell. It carries a layer of C₆H₁₃S from HexSH, held by S–Cu bonds (HexSH → C₆H₁₃S* + ½ H₂), with 9 in the cell, or 6.1 per nm². Learned potentials proposed that packing, and it's full by our own criterion. For each sort of loss up to three molecules were tried, from the half that the potential finds better held (or the nearest pairs, for a disulfide), and the easiest is given. A weaker one may go sooner, and the last ones later. For this record DFT relaxed all but the 54 held atoms of the slab's 288 (Cu₁₀₈C₅₄H₁₁₇S₉), in a periodic cell of 13.08 by 13.08 Å at 120° (1.48 nm²) that is 32.5 Å high.", "dft": "Plane-wave PAW DFT, with a cutoff of 510 eV (around which the plane waves fade out), a 2×2 mesh of k-points shifted from Γ by 0.5 and 0.5 of a step, Gaussian smearing of 0.2 eV and a dipole correction. Each gas is one molecule in a box, at the same cutoff. Structures were converged on r²SCAN+rVV10's own forces, to 0.03 eV/Å unless a doubt says otherwise, by our optimiser, in which a learned potential only chooses the next point. Each energy is then a single point with a search for lower electronic states, magnetic ones included. The values in optB88-vdW, rev-vdW-DF2 and RPBE are such single points on r²SCAN+rVV10's structures, and not those methods' own minima or saddles. RPBE has no dispersion term, so can put a state that dispersion binds, as it does a large adsorbed molecule, far too high.", "search_for_poses": "The bound state is the lowest unreacted one that the searches for reactions met, so only places near the reacting sites were tried.", "search_for_reactions": "The sorts of reaction were chosen by rule, from the molecule's groups and the face's sites. Each was searched with the potential PET-MAD (PET-MAD-S 1.6, learned from r²SCAN without spin), with D3(BJ) added, from many docked starts at a few sites of each kind, by climbing from half-made bonds and by driving them. DFT followed the likeliest paths of the likeliest sorts, going by their tops and by how firmly their products are held. A product is its own path's, and a lower one may lie at another site. A saddle has a negative curvature in DFT, and was followed down on both sides. No barrier was searched for between the gas, the bound state and a path's own start. A lower path, or another reaction altogether, may exist.", "warnings": "The optimiser's points go through the program's interface for dynamics, which can warn of a trajectory's energy whenever the search jumps to an unrelated structure. A real change of electronic state at a given structure shows against its single point, and is then listed as a doubt.", "states": "All of these are r²SCAN+rVV10's, unless a key names another method. An atom's number is its place in the cell, and a bonded neighbour is any atom within about 1.3 times the sum of the covalent radii, which at a saddle can be a mere contact. Energies count from the surface before the step, with any arriving gas far away. An imaginary wavenumber is from DFT's curvature along a direction that the optimiser's model gave, so its size is a lower limit. Where a molecule has no bound empty level, its LUMO is a state of its box. The dipole is the whole cell's, and is positive where its positive end is on top. Lists of vibrations hold the other atoms still, and so can give a smaller imaginary one. Positions are those of the molecule and the atoms that hold it, with the vacuum along +z."}, "known_errors": ["This method's transition states missed our check against measurements: r²SCAN+rVV10 put 18 of 19, mostly of small molecules on silicon and metals, lower against the gas than experiments do, and was off by 0.38 eV on average (76% of their mean size, or 3.7 decades in a rate at 250 °C), and rev-vdW-DF2 by 0.30 eV (59%). A second check judged r²SCAN+rVV10's mean errors by pass marks that we fixed beforehand. Its measurements are mostly of small molecules, and its desorptions mostly of weakly bound ones, near 200 K. The 55 free-energy barriers to desorption from metals were 22% off, mostly too high, which passes, but is no better than guessing one value for all (rev-vdW-DF2 was 30% off, mostly too low, and misses). Without Au and Ag r²SCAN+rVV10's error is 32%, which would miss. The 31 on bare oxides and graphite were 18% off, which passes (rev-vdW-DF2 was 29% off, and misses). The 20 prefactors of desorption were 1.5 decades off, mostly too high, which only just passes, but is no better than guessing one value for all. The 16 free-energy barriers to a first reaction on metals were 26% off, mostly too low, which misses (rev-vdW-DF2 was 26% off, mostly too low, and misses). The 14 free-energy barriers to a layer's decomposition on metals were 51% off, mostly too high, which misses, and is no better than guessing one value for all (rev-vdW-DF2 was 50% off, and misses). The worst was four times too high, in a perfect layer that left its fragments no free site, and 3 more layers gave no value. The 10 chances that a precursor reacts at a collision were 4.2 decades off, too high in 8, which misses, and is no better than guessing one value for all (rev-vdW-DF2 was 4.0 decades off, too high in 8, and misses). About half of those references are our estimates from the dose that saturates a face, whereas the calculation is for its best site. The 12 chances that H₂ or CH₄ reacts at a collision with a metal were 1.6 decades off, too high in 12, which passes (rev-vdW-DF2 was 1.0 decades off, too high in 10, and passes). The 43 full layers' densities were 27% off, which misses. On metals the outcome was right for 42 of 43 molecules that react on heating, and 18 of 27 that leave whole, which misses. Another 5 of its slowest cases hadn't ended. No rate was checked for a precursor of Mo, Ru or Hf, on a native oxide, or for any precursor on a layer.", "Outside the rates, energies are electronic ones, extrapolated to no smearing, with no zero-point, thermal or entropy terms and no spin–orbit coupling. They hold for this slab and coverage, and the slab's size wasn't varied for this case.", "The layer is one small, perfect patch, and its neighbours' rearranging adds noise to every energy. A molecule beside a gap, a step or an earlier loss may go much sooner. One that has made further bonds to the face or to its neighbours, which this layer leaves out, may go much later.", "These are calculated steps on ideal slabs, and no forecast of whether or where a film grows, even where the methods agree. A rule that we built on such steps called 22 of 50 published cases of selective deposition rightly (44%), where always saying “no selectivity” gets 25."], "reactions": [{"sort": "the group's replacement by the co-reactant", "equation": "C₆H₁₃S* + H₂ → HexSH + H*", "reacting_bonds": {"where_the_path's_search_began": "at a Cu atom bonded to nine Cu and one S, for the third molecule that was tried", "bonds_to_form": ["H290–S155"], "bonds_to_break": ["H289–H290"], "pairs_that_the_search_drew_together": ["H289–Cu94"], "bonds_free_to_break_or_stay": ["S155–Cu82", "S155–Cu94", "S155–Cu99"]}, "outcome": "One saddle was found on the path.", "values": [{"quantity": "energy of the highest saddle, from the reactants apart", "eV": {"r²SCAN+rVV10": 1.19, "optB88-vdW": 1.22, "rev-vdW-DF2": 1.18, "RPBE": 1.61}, "agreement": "The slab's 3 methods with dispersion agree on the sign, and span 0.04 eV, or 3% of r²SCAN+rVV10's value. RPBE, without dispersion, has the same sign as r²SCAN+rVV10."}, {"quantity": "largest rise to a saddle on the path itself", "definition": "The energy of the saddle less that of the path's start. That minimum lies above the reactants apart, so the rise from the gas is larger.", "eV": {"r²SCAN+rVV10": 0.84, "optB88-vdW": 0.85, "rev-vdW-DF2": 0.79, "RPBE": 0.77}, "agreement": "The slab's 3 methods with dispersion span 0.06 eV, or 7% of r²SCAN+rVV10's value."}, {"quantity": "reaction energy with all the products on the surface, from the reactants apart", "eV": {"r²SCAN+rVV10": 0.47, "optB88-vdW": 0.47, "rev-vdW-DF2": 0.46, "RPBE": 0.86}, "agreement": "The slab's 3 methods with dispersion agree on the sign, and span 0.01 eV, or 2% of r²SCAN+rVV10's value. RPBE, without dispersion, has the same sign as r²SCAN+rVV10."}, {"quantity": "reaction energy with the by-product in the gas, from the reactants apart", "eV": {"r²SCAN+rVV10": 1.86, "optB88-vdW": 2.0, "rev-vdW-DF2": 1.64, "RPBE": -1.0}, "agreement": "The slab's 3 methods with dispersion agree on the sign, and span 0.36 eV, or 19% of r²SCAN+rVV10's value. RPBE, without dispersion, has the opposite sign to r²SCAN+rVV10."}, {"quantity": "desorption energy of the by-product, which includes the surface's relaxation afterwards, with no barrier searched for", "eV": {"r²SCAN+rVV10": 1.39, "optB88-vdW": 1.53, "rev-vdW-DF2": 1.17, "RPBE": -1.86}, "agreement": "The slab's 3 methods with dispersion agree on the sign, and span 0.36 eV, or 26% of r²SCAN+rVV10's value. RPBE, without dispersion, has the opposite sign to r²SCAN+rVV10."}], "states": [{"state": "the path's start", "is": "a minimum", "energy_eV": 0.36, "lengths_Å": {"H290–S155": 3.19, "H289–H290": 0.74, "H289–Cu94": 3.39, "S155–Cu82": 2.26, "S155–Cu94": 2.35, "S155–Cu99": 2.31}, "bonded_neighbours_Å": {"Cu82": "S155 2.26, 9 Cu at 2.46 to 2.61", "Cu94": "S155 2.35, 9 Cu at 2.47 to 2.61", "Cu99": "S155 2.31, 9 Cu at 2.47 to 2.56", "S155": "C154 1.85, Cu82 2.26, Cu99 2.31, Cu94 2.35", "H289": "H290 0.74", "H290": "H289 0.74"}, "bader_charges_e": {"Cu82": 0.13, "Cu94": 0.13, "Cu99": 0.13, "S155": -0.47, "H289": 0.04, "H290": -0.05, "sum over the atoms from the gas": -0.01}, "work_function_eV": 2.97, "dipole_e_Å": 1.61}, {"state": "the saddle", "is": "a saddle", "energy_eV": 1.19, "lengths_Å": {"H290–S155": 1.74, "H289–H290": 0.98, "H289–Cu94": 1.75, "S155–Cu82": 2.85, "S155–Cu94": 3.29, "S155–Cu99": 2.32}, "angles_deg": {"H289–H290–S155": 166, "Cu82–S155–H290": 50, "Cu94–S155–H290": 36, "Cu99–S155–H290": 84}, "imaginary_wavenumber_per_cm": 745, "bonded_neighbours_Å": {"Cu82": "9 Cu at 2.43 to 2.56", "Cu94": "H289 1.75, 9 Cu at 2.46 to 2.55", "Cu99": "S155 2.32, 9 Cu at 2.47 to 2.58", "S155": "H290 1.74, C154 1.83, Cu99 2.32", "H289": "H290 0.98, Cu94 1.75", "H290": "H289 0.98, S155 1.74"}, "bader_charges_e": {"Cu82": 0.09, "Cu94": 0.09, "Cu99": 0.12, "S155": -0.34, "H289": -0.25, "H290": 0.14}, "work_function_eV": 3.02, "dipole_e_Å": 1.57}, {"state": "the path's end", "is": "a minimum", "energy_eV": 0.47, "lengths_Å": {"H290–S155": 1.35, "H289–H290": 2.36, "H289–Cu94": 1.72, "S155–Cu82": 3.23, "S155–Cu94": 3.65, "S155–Cu99": 2.44}, "bonded_neighbours_Å": {"Cu82": "H289 1.73, 9 Cu at 2.47 to 2.53", "Cu94": "H289 1.72, 9 Cu at 2.47 to 2.54", "Cu99": "S155 2.44, 9 Cu at 2.46 to 2.57", "S155": "H290 1.35, C154 1.82, Cu99 2.44", "H289": "Cu83 1.71, Cu94 1.72, Cu82 1.73", "H290": "S155 1.35"}, "bader_charges_e": {"Cu82": 0.1, "Cu94": 0.09, "Cu99": 0.1, "S155": 0.03, "H289": -0.32, "H290": -0.02}, "work_function_eV": 2.89, "dipole_e_Å": 1.68, "other_bonds_since_the_reactants": "Cu82–H289 and Cu83–H289 formed"}, {"state": "the surface after the step", "is": "a minimum", "lengths_Å": {"H289–Cu94": 1.7}, "bonded_neighbours_Å": {"Cu82": "H289 1.70, 9 Cu at 2.44 to 2.53", "Cu94": "H289 1.70, 9 Cu at 2.44 to 2.53", "Cu99": "9 Cu at 2.43 to 2.55", "H289": "Cu82 1.70, Cu94 1.70, Cu83 1.76"}, "bader_charges_e": {"Cu82": 0.1, "Cu94": 0.1, "Cu99": 0.03, "H289": -0.3}, "work_function_eV": 3.08, "dipole_e_Å": 1.53, "other_bonds_since_the_reactants": "Cu82–H289 and Cu83–H289 formed, and Cu90–S175 parted"}, {"state": "the leaving gas", "is": "a molecule of C₆H₁₄S", "lengths_Å": {"H290–S155": 1.34}, "bonded_neighbours_Å": {"S155": "H290 1.34, C154 1.82", "H290": "S155 1.34"}, "bader_charges_e": {"S155": 0.0, "H290": -0.06}, "homo_lumo_gap_eV": {"r²SCAN+rVV10": 5.43}}], "vibrations_at_its_top": {"method": "r²SCAN+rVV10, harmonic, with imaginary wavenumbers written as negative", "moving_atoms": "C6H15S", "zero_point_energy_less_the_reactants_eV": 0.03, "wavenumbers_per_cm": [3083, 3075, 3069, 3049, 3038, 3021, 3007, 3005, 3003, 3001, 3000, 2984, 2970, 1495, 1488, 1485, 1472, 1461, 1457, 1433, 1404, 1396, 1384, 1373, 1333, 1328, 1319, 1300, 1272, 1263, 1221, 1197, 1191, 1122, 1110, 1076, 1072, 1041, 1019, 1010, 963, 898, 839, 831, 756, 729, 708, 654, 503, 480, 408, 336, 281, 263, 191, 175, 155, 139, 124, 108, 98, 91, 82, 75, 65, -746]}, "positions_Å": {"the saddle": "Cu82 -1.44 5.05 12.05; Cu94 -3.62 3.75 12.11; Cu99 -3.63 6.30 12.25; C149 -3.27 5.11 21.70; C150 -3.64 5.79 20.40; C151 -3.32 4.95 19.17; C152 -3.74 5.60 17.85; C153 -3.65 4.63 16.68; C154 -4.13 5.16 15.34; S155 -2.80 5.97 14.39; H156 -3.52 5.72 22.57; H157 -2.19 4.90 21.74; H158 -3.79 4.15 21.81; H159 -3.14 6.76 20.32; H160 -4.72 6.02 20.40; H161 -2.25 4.72 19.14; H162 -3.83 3.98 19.26; H163 -3.12 6.49 17.65; H164 -4.77 5.97 17.93; H165 -4.24 3.74 16.93; H166 -2.62 4.27 16.58; H167 -4.53 4.36 14.71; H168 -4.93 5.90 15.45; H289 -2.56 3.44 13.47; H290 -2.50 4.35 13.84", "the surface after the step": "Cu82 -1.49 5.01 12.14; Cu83 -1.46 2.51 12.21; Cu94 -3.61 3.79 12.13; Cu99 -3.64 6.28 12.09; H289 -2.22 3.83 13.12"}}], "rates": {"about": "Rates are by transition-state theory, from each named method's energies on r²SCAN+rVV10's structures, with a value for each temperature. The spread is the range of the methods' logarithms. rev-vdW-DF2 and optB88-vdW are close kin, so their agreement shows little. Gases are ideal, with their translation, rigid rotation, symmetry number and spin. Calculated vibrations are r²SCAN+rVV10's harmonic ones, of the whole molecule and of the surface's light atoms that it engages. A small imaginary one counts as real, and any under 50 cm⁻¹ is raised to that. Every site is taken to cover 0.2 nm², to match the calculated one, to ignore its neighbours and to trap each molecule that strikes it while it's empty. Desorption follows from that by detailed balance. “At once” marks a constant over kT/h, about 10¹³ s⁻¹, where this theory fails and no spread is given. A reaction's rate is how fast an unreacted site is converted for good, if that were its only reaction. A layer's group that leaves as a molecule counts as lost only once it's in the gas. The rate includes the wait for a molecule, so it can't exceed the collisions, and methods that all reach that limit may still differ on the barrier. Tunnelling, other conformers and a weakly bound molecule's free gliding are left out, so the spread isn't the whole error. These are single steps on an ideal face, and not rates of growth.", "celsius": [150, 250, 350, 450], "gas_pressure_Pa": 10, "log10_collisions_with_a_site_per_second": [5.3, 5.2, 5.2, 5.1], "reactions": [{"equation": "C₆H₁₃S* + H₂ → HexSH + H*", "vibrations": "calculated", "log10_reverse_rate_constant_per_second": {"r²SCAN+rVV10": [5.9, 7.4, 8.4, 9.1], "rev-vdW-DF2": [6.0, 7.5, 8.4, 9.2], "optB88-vdW": [5.7, 7.2, 8.2, 8.9], "spread": [0.3, 0.3, 0.2, 0.3]}, "desorption_of_its_by_product": {"log10_prefactor_per_second_at_250_C": 19.5, "arrhenius_activation_energy_eV_at_250_C": {"r²SCAN+rVV10": 1.29, "rev-vdW-DF2": 1.07, "optB88-vdW": 1.43}, "log10_rate_constant_per_second": {"r²SCAN+rVV10": [4.1, 7.0, 9.0, 10.4], "rev-vdW-DF2": [6.7, 9.2, 10.8, 12.0], "optB88-vdW": [2.4, 5.7, 7.9, 9.5], "spread": [4.3, 3.5, 2.9, 2.5]}}, "log10_chance_that_a_colliding_molecule_reacts_before_it_leaves": {"r²SCAN+rVV10": [-18.1, -14.0, -11.8, -10.4], "rev-vdW-DF2": [-16.1, -13.4, -11.6, -10.3], "optB88-vdW": [-19.8, -15.3, -12.4, -10.6], "spread": [3.7, 1.9, 0.8, 0.3]}, "log10_rate_per_site_per_second": {"r²SCAN+rVV10": [-12.8, -8.8, -6.6, -5.2], "rev-vdW-DF2": [-10.9, -8.2, -6.4, -5.1], "optB88-vdW": [-14.5, -10.0, -7.2, -5.5], "spread": [3.6, 1.8, 0.8, 0.4]}}]}, "notes_on_the_results": {"doubts": ["No bound state of the whole molecule was found."]}, "run_times": ["r²SCAN+rVV10 relaxation, with the learned potential PET-MAD choosing the steps, 6 runs (269 to 290 atoms): 210 to 1,300 s each on 16 vCPUs (AMD EPYC, Intel Xeon).", "r²SCAN+rVV10 single point, with a search for lower electronic states, 9 runs (269 to 290 atoms): 1,396 to 6,157 s each on 16 vCPUs (AMD EPYC, Intel Xeon).", "r²SCAN+rVV10 relaxation of a molecule in the DFT code, with the learned potential PET-MAD choosing the steps, 2 runs (2 to 21 atoms): 15 to 96 s each on 8 vCPUs (AMD EPYC, Intel Xeon).", "r²SCAN+rVV10 single point of a molecule in the DFT code, with a search for lower electronic states, 2 runs (2 to 21 atoms): 15 to 100 s each on 8 vCPUs (AMD EPYC, Intel Xeon).", "search for the step's paths with the learned potential PET-MAD and D3(BJ) (290 atoms): 7,006 s on 32 vCPUs (Intel Xeon).", "r²SCAN+rVV10 search for saddles and their ends in the DFT code, with the learned potential PET-MAD choosing the steps (290 atoms): 8,469 s on 16 vCPUs (Intel Xeon).", "anneals by molecular dynamics, and relaxations with a learned potential, and not DFT (269 atoms): 81 s on one shared H100.", "rev-vdW-DF2 single point of a molecule in the DFT code, with a search for lower electronic states, 2 runs (2 to 21 atoms): 9 to 38 s each on 8 vCPUs (AMD EPYC).", "optB88-vdW single point of a molecule in the DFT code, with a search for lower electronic states, 2 runs (2 to 21 atoms): 10 to 39 s each on 8 vCPUs (AMD EPYC).", "RPBE single point of a molecule in the DFT code, with a search for lower electronic states, 2 runs (2 to 21 atoms): 5 to 23 s each on 8 vCPUs (AMD EPYC).", "rev-vdW-DF2 single point, with a search for lower electronic states (288 atoms): 1,291 s on 16 vCPUs (Intel Xeon).", "optB88-vdW single point, with a search for lower electronic states (288 atoms): 2,791 s on 16 vCPUs (Intel Xeon).", "RPBE single point, with a search for lower electronic states (288 atoms): 1,243 s on 16 vCPUs (Intel Xeon).", "rev-vdW-DF2 single points on 4 structures in the DFT code, with a search for lower electronic states (290 atoms): 5,689 s on 16 vCPUs (AMD EPYC).", "optB88-vdW single points on 4 structures in the DFT code, with a search for lower electronic states (290 atoms): 4,027 s on 16 vCPUs (AMD EPYC).", "RPBE single points on 4 structures in the DFT code, with a search for lower electronic states (290 atoms): 4,710 s on 16 vCPUs (AMD EPYC).", "r²SCAN+rVV10 force constants by finite differences in the DFT code, 7 runs (269 to 290 atoms): 491 to 13,644 s each on 16 vCPUs (AMD EPYC, Intel Xeon).", "r²SCAN+rVV10 force constants by finite differences in the DFT code, 2 runs (2 to 21 atoms): 29 to 2,830 s each on 8 vCPUs (AMD EPYC, Intel Xeon)."]}